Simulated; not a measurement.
{"formula": "GeV4Se4S4", "space_group": "F-43m", "property": "infrared spectrum", "method": {"name": "r²SCAN+U (U = 1 eV on V), from the harmonic vibrations at Γ and the Born charges, with those charges from Berry phases, and with the electronic permittivity in PBEsol+U (U = 2.4 eV on V)", "program": "dft", "known_error": "In our tests of r²SCAN on 200 measured infrared and Raman lines of 41 crystals, half of the frequencies were within 1.6% and nine in ten within 7%, soft ones worst, but no intensity was compared with a measurement; none of those tests was on a magnet or was in r²SCAN+U."}, "notes": ["By symmetry, the optical modes are 18A + 18B, seen in both Raman and infrared spectra.", "Only a few kinds of bond are examined in naming a mode's motion, so it may also stretch others.", "The lines are at their harmonic, transverse frequencies. Stability away from Γ wasn't calculated. Intensities are areas, averaged over directions and for a mole of the formula as it's written. A relative one has the largest as 100. Brackets give the direction of the field that is absorbed. Only the main shares of the kinetic energy are given.", "The remaining notes are on the crystal's structure and ground state.", "r²SCAN can choose the wrong magnetic order, or give one to a crystal that really has none."], "caution": "The crystal's structure or ground state is in some doubt; see the notes after the results.", "structure": {"cell": {"a": 10.149}, "sites": [["Ge", "4a", 0, 0, 0], ["V", "16e", 0.3968, 0.3968, 0.3968], ["Se", "16e", 0.1358, 0.1358, 0.1358], ["S", "16e", 0.6225, 0.6225, 0.6225]], "relaxed_in": "r²SCAN", "starting_structure": "a calculated one from the Open Quantum Materials Database"}, "values": {"infrared_active_lines": 36, "strongest_line_cm-1": null}, "ground_state": {"method": "r²SCAN", "program": "dft", "energy_above_hull_meV_per_atom": 9, "magnetic_order": "antiferromagnetic", "kind_of_order_is_decided_in_this_method": false}, "notes_on_the_results": {"notes": ["In r²SCAN the gap is under 0.3 eV, so the crystal was relaxed again in r²SCAN+U, with a U of 1 eV on V. These results are for that crystal, and the structure that is given is the one from which it began. The new cell is 3.1% larger, with the space group C2, and its gap on the k-mesh is 0.41 eV. Any axes, sites and symmetries in these results are that group's. HSE06 gave no electronic permittivity. The response to a field didn't converge with the k-points of our usual mesh, and no finer one was run. So PBEsol stood in for HSE06, with a U of 2.4 eV on V. In our tests PBEsol+U's value was 8 to 34% above HSE06's in seven magnets, and 81% in one with a narrow gap, so it doesn't compare well with another crystal's in HSE06. In PBEsol+U the least direct gap is only 0.20 eV, under our limit of 0.3 eV, below which the response to a field may not be converged. So the spectrum's numbers are only as calculated, and none but the number of lines counts as a value.", "The Born charges, as means over directions and each element's atoms, are 2.62 for Ge, 1.56 for V, −1.47 for Se and −0.75 for S. A line's dipole needn't follow from the mean Born charges, since their principal values run from 0.33 to 3.31 for V, from −2.24 to −0.93 for Se and from −1.58 to 0.05 for S. A flat surface's strongest phonon polariton, at which the permittivity is −1, lies at 323 cm⁻¹.", "In r²SCAN+U the crystal relaxed again into space group F222. So the given structure's own values may differ.", "The remaining notes are on the crystal's structure and ground state.", "The magnetic order is undecided, since the states that were compared may fill their orbitals differently.", "In its magnetic order, a distortion strains the crystal by up to 1.0% and shifts atoms by up to 0.02 Å, which is averaged out in the structure that is given.", "Calculated moments can open a gap as narrow as this crystal's in one that is really a metal, as r²SCAN's do in TaSe₂, though a real gap may also be wider."]}, "run_times": {"this_property": ["r²SCAN+U single point, 3 runs (26 atoms, 36 k-points, spin-polarised): 40 to 46 s each on 4 vCPUs (Intel Xeon), summing to 2.1 min.", "r²SCAN+U single point, 6 runs (26 atoms, spin-polarised): from 15 s (24 k-points) to 80 s (128 k-points) on 16 vCPUs (Intel Xeon), summing to 2.9 min.", "r²SCAN+U search for the lowest filling of the orbitals, 2 runs (26 atoms, 4 k-points, spin-polarised, light settings): 3.4 to 6.5 min each on 4 vCPUs (Intel Xeon).", "r²SCAN+U relaxation, 4 runs (26 atoms, spin-polarised): from 53 s (36 k-points, 8 steps) to 80 s (32 k-points, 10 steps) on 16 vCPUs (Intel Xeon), summing to 4.2 min.", "r²SCAN+U single point with band energies, 2 runs (26 atoms, 72 k-points, spin-polarised): 56 s (bands at 16 k-points) and 2.4 min (bands at 88 k-points) on 16 vCPUs (Intel Xeon).", "r²SCAN+U finite-difference Γ-point phonons with their ground state (26 atoms, 72 k-points, spin-polarised): 87 min on 16 vCPUs (Intel Xeon).", "r²SCAN+U single point with Berry-phase polarisation, 40 runs (26 atoms, 144 k-points, spin-polarised): 2.5 to 5.3 min each on 16 vCPUs, summing to 2.5 h.", "HSE06 single point (26 atoms, 18 k-points, spin-polarised): 21 min on 16 vCPUs (Intel Xeon).", "HSE06 DFPT permittivity and Born charges with their ground state (26 atoms, 18 k-points, spin-polarised): 4.2 h on 32 vCPUs (Intel Xeon).", "PBEsol+U single point, 4 runs (26 atoms, 24 k-points, spin-polarised): 38 to 83 s each on 4 vCPUs (Intel Xeon), summing to 3.9 min.", "PBEsol+U single point (26 atoms, 72 k-points, spin-polarised): 33 s on 16 vCPUs (Intel Xeon).", "PBEsol+U search for the lowest filling of the orbitals (26 atoms, 4 k-points, spin-polarised, light settings): 2.0 min on 4 vCPUs (Intel Xeon).", "PBEsol+U single point with band energies, 2 runs (26 atoms, 72 k-points, spin-polarised): 42 s (bands at 16 k-points) and 2.1 min (bands at 87 k-points) on 16 vCPUs (Intel Xeon).", "PBEsol+U DFPT permittivity and Born charges with their ground state (26 atoms, 72 k-points, further k-points of its own for the field's response, spin-polarised): 48 min on 16 vCPUs (Intel Xeon).", "Together these used 220 vCPU-hours."]}}